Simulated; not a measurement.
{"formula": "La3Ni3Ga2", "space_group": "Cmcm", "property": "Bader charges", "method": {"name": "r²SCAN, with Bader's analysis of the density", "program": "our DFT code", "known_error": "In our tests on over 100 crystals, our DFT code's and VASP's mean charges of an element differed by 0.01 e in the median, and by about 0.3 e at most, in perchlorates, where our DFT code's match a calculation with all the electrons."}, "notes": ["Sites are numbered by element in the order of the structure's list, and are given only where an element's atoms differ by 0.05 e or more.", "A Bader charge is not an oxidation state: in a salt it's usually smaller, and in an alloy it also counts how the atoms share the space.", "Our own script averages the atoms' charges, and gives any maximum of the density on a bond between two like atoms of a non-metal or metalloid to those atoms.", "Electrons between the atoms, as in an electride, count as an atom's unless the density has a maximum there."], "caution": "The crystal's structure or ground state is in some doubt; see the notes after the results.", "values": {"mean_charges_e": {"La": 1.15, "Ni": -0.93, "Ga": -0.34}, "charges_of_unlike_sites_e": {"La1": 1.05, "La2": 1.2, "Ni1": -1.11, "Ni2": -0.84}, "mean_basin_volumes_Å3": {"La": 23.8, "Ni": 19.0, "Ga": 18.3}}, "structure": {"cell": {"a": 4.211, "b": 11.473, "c": 13.677}, "sites": [["La", "4c", 0, 0.1415, 0.25], ["La", "8f", 0, 0.4233, 0.1115], ["Ni", "4c", 0, 0.8095, 0.25], ["Ni", "8f", 0, 0.108, 0.036], ["Ga", "8f", 0, 0.2835, 0.5799]], "relaxed_in": "r²SCAN", "starting_structure": "a calculated one from the Alexandria database"}, "ground_state": {"method": "r²SCAN", "program": "our DFT code", "energy_above_hull_meV_per_atom": 62, "magnetic_order": "ferromagnetic", "kind_of_order_is_decided_in_this_method": false}, "notes_on_the_results": {"notes": ["The remaining notes are on the crystal's structure and ground state.", "The magnetic order is undecided, since a rougher run with opposed spins, which are slight within the atomic spheres, ended near or below parallel spins and wasn't followed up. DFT often gives a metal weak moments that the real one lacks, so this one's may not be real."]}, "run_times": {"this_property": ["Our DFT code, r²SCAN single point with Bader charges, 2 runs (16 atoms, 288 k-points, spin-polarised): 1.7 min each on 16 vCPUs (AMD EPYC)."]}}